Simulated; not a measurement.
{"formula": "CsHoMnCl6", "space_group": "P312", "property": "band gap", "method": {"name": "HSE06, without phonons or spin–orbit coupling", "program": "our DFT code", "known_error": "We have no test on such salts of divalent manganese, and in our tests on ten ionic halides without moments, to which it gave 4 to 6 eV, HSE06 was 1.1 to 2.6 eV narrower than the measured band gap."}, "notes": ["The least direct gap is taken within one spin.", "HSE06's band edges were sought on its k-mesh, at points where the ground state's bands lie at or near their edges, and where its own levels pointed to a narrower gap. So a place that symmetry doesn't fix is usually taken from those bands, and is only rough.", "Real 4f levels can lie within the gap, and absorb light below it.", "Excitations within a partly filled d shell can absorb light far below this gap.", "Coordinates of k are in the reciprocal axes of the conventional cell.", "The remaining notes are on the crystal's structure and ground state.", "Ho is calculated as trivalent, with its 4f electrons held in the core, so their moment and levels are left out. Its PAW file is pslibrary's, regenerated with an added f projector that was set by agreement with VASP.", "r²SCAN+U+rVV10 can choose the wrong magnetic order, or give one to a crystal that really has none."], "caution": "The crystal's structure or ground state is in some doubt; see the notes after the results.", "structure": {"cell": {"a": 6.705, "c": 7.647}, "sites": [["Cs", "1a", 0, 0, 0], ["Ho", "1d", "1/3", "2/3", 0.5], ["Mn", "1f", "2/3", "1/3", 0.5], ["Cl", "6l", 0.3783, 0.0084, 0.3053]], "relaxed_in": "r²SCAN+U+rVV10 (U = 1.7 eV on Mn)", "starting_structure": "a calculated one from the Alexandria database"}, "values": {"band_gap_eV": 5.51, "gap_type": "between opposite spins", "valence_top_at": "near k = (0, 0, 0.11)", "conduction_bottom_at": "M", "least_direct_gap_eV": 5.59, "least_direct_gap_at": "Γ", "sizes_of_the_largest_moments_within_atomic_spheres_μB": {"Mn": 4.51}}, "ground_state": {"method": "r²SCAN+U+rVV10", "program": "our DFT code", "energy_above_hull_meV_per_atom": 41, "band_gap_eV": 4.65, "magnetic_order_without_4f_moments": "ferromagnetic", "kind_of_order_is_decided_in_this_method": false}, "notes_on_the_results": {"notes": ["The valence top is in the majority spin, and the conduction bottom in the other.", "The remaining notes are on the crystal's structure and ground state.", "The magnetic order is undecided, since the lowest states are too close to rank with confidence.", "The gap depends on the order: in r²SCAN+U+rVV10 and on the same k-points, another state, with opposed spins and no net moment, has a gap that is 0.07 eV wider."]}, "run_times": {"this_property": ["Our DFT code, HSE06 single point with band energies (9 atoms, 3×3×3 k-mesh, bands at 7 k-points, spin-polarised): 3.4 min on 16 vCPUs (Intel Xeon)."]}}